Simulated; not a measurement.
{"subject": "A step of wet etching: the Al–N bond of [Al(OH)₃–NH₂]⁻, attacked in water by HF, with 3 further water molecules", "context": "The cluster is a free molecule that stands for one site of AlN in an alkali, with no lattice to hold it. A metal starts with at most four neighbours here, fewer than it has in many solids, and so may react far more easily than its film. Its levels include its uptake of water, which is taken to be fast, so they aren't like for like with a nonmetal's. It can take up only the case's own few waters, which it shares with any second metal, so it may still have too few. The etchant is met in dilute HF. Clusters and etchants are crossed systematically, so this needn't be a workable etch, and one step's rate isn't a film's etch rate.", "cluster_smiles": "[OH][Al-:1]([OH])([OH])[NH2:2]", "etchant_smiles": "[FH:3]", "numbered_atoms": "1 is the centre, 2 leaves it, and 3 or an atom like it attacks. Protons on N, O, S and halogens are free to move, so the names are of the starting forms.", "total_charge": -1, "method": {"search": "A learned potential (OrbMol-v2), with a correction for the solvent that we fitted to DFT, searched at random for the complexes, intermediates and saddles, with protons passing directly or by way of the other molecules. It kept only paths on which the named etchant breaks the named bond, though a water may bind the centre too, and which leave the cluster's other bonds whole. So an attack by another of the molecules, on another bond or on a capping group may be faster. Most of that search ran on a quicker network that we taught to copy the potential, which then refined the lowest. A second search tried more of the waters on each metal, and other ways of sharing them and their protons, at the minima and saddles of the likelier paths, and a third did so again at those that then seemed to decide the barrier. DFT converged those that seemed clearly lower, and ωB97M-V chose among them. B3LYP-D4 binds each of a metal's ligands about 10 kJ/mol more weakly than ωB97M-V. That, and its liking for H₃O⁺, were then allowed for in choosing those forms, the paths and the side wells. All structures are closed shells, so no path by way of radicals, or of the solid's own electrons and holes, was searched.", "structures_and_vibrations": "B3LYP-D4 in PySCF, in a C-PCM continuum of water with SMD's radii (but at least 2 Å for metals), then converged the lowest candidates, followed each saddle downhill to both its ends by relaxations in short steps, and gave the vibrations, by differences of its forces. Its basis is def2-SVP on H to F, and def2-TZVP on heavier atoms without the main groups' f functions, with diffuse functions on N, chalcogens and halogens. Every structure, vibration and energy here is from DFT or beyond. ", "energies": "Final energies are single points by PySCF, in the def2-TZVPD basis with density fitting, in SMD's continuum of water at 25 °C, with SMD18's radii for Br and I and at least 2 Å for each metal. Elements past Kr have def2's scalar-relativistic core potentials, and there is no other relativity, no spin–orbit coupling and no counterpoise correction. The second continuum is C-PCM, with 1.2 times the van der Waals radii (1.32 Å for H, and at least 2.4 Å for metals) and no surface tensions. The values in a vacuum are on the same structures. There most ions with two or more negative charges don't bind their last electrons, which only the basis holds in. CCSD(T) is a composite estimate of its basis limit in a vacuum, with ωB97M-V's solvation energy added: Hartree–Fock in quadruple zeta, MP2's correlation extrapolated from triple and quadruple zeta (both by PySCF), and Psi4's DLPNO-CCSD(T) less its local MP2 in triple zeta, with its normal cut-offs, but for a tight one on pairs and looser ones on triples. The bases are jun-cc-pV(n+d)Z for H, B to F and Al to Cl, cc-pwCVnZ for the d block, and aug-cc-pwCVnZ less its highest diffuse shell for the heavier p block, with core potentials from Cu on. The d block's outer cores and the heavier p block's d shells are correlated, and other cores are frozen. On 14 small reactions of ours, the local approximation was 0.014 eV (0.6% of their mean size) from canonical CCSD(T) on average, and at most 0.04 eV (3%), and bound every complex a little too weakly.", "charges_and_bond_orders": "Charges, Wiberg's bond orders (both in intrinsic atomic orbitals) and frontier levels are ωB97M-V's in SMD. Atoms are numbered by their lines in that point's own structure, and angles are in degrees.", "free_energies": "A free energy adds to each method's energy the zero-point and thermal terms of a rigid rotor and harmonic oscillator, with Grimme's free-rotor entropy for soft modes, at 1 mol/L. Each state is the lowest arrangement that was found for it, with no symmetry number or entropy of conformers, so values are for one bond. Changes of conformer and of hydrogen bonds, the moves of protons away from an intermediate's centre or within the reactants' and products' complexes, and a metal's uptake of water are all taken to be fast.", "barriers_and_rates": "The barrier is the largest rise in free energy along the path, from the separate reactants, their complex, or any intermediate that is reached before that rise's top. B3LYP-D4, with estimated thermal terms, judges which minima off the path are so reached. But where such a minimum seemed deep enough to raise the barrier, and its way in lay within about 30 kJ/mol of that top, ωB97M-V at 25 °C settles it for all methods. Every method's barrier is along the path that is lowest by ωB97M-V, which needn't be its own lowest. Rates are Eyring's, with no tunnelling or recrossing. The continuum is that of pure water at 25 °C at every temperature, which is a rough stand-in for a hot or concentrated bath, and its own entropy is counted in the energy. Bringing molecules together costs a gas's entropy here, so a barrier from the separate reactants probably grows too fast with temperature, by roughly 15 kJ/mol in 100 K, and these rates give no reliable activation energy."}, "known_errors": "These calculations missed their check against measurements, in every method. On 31 measured rates of molecules in water, ωB97M-V's barriers are 13 kJ/mol (17%) off on average, which is over a hundredfold in rate. It orders 49 of 53 clearly different pairs of molecules' rates rightly, but its differences are about as far off as the measured ones are large. Against 19 etch rates of Si, Ge and their compounds, each taken as one site's barrier, it's 27 kJ/mol (30%) off, and orders only 16 of 21 clear pairs rightly, so it doesn't predict selectivities. Its 22 activation energies are 30 kJ/mol (51%) too low on average. No molecule tested an oxidation, fluoride's attack on Si, or any bond of Si or Ge but Si–O, and nothing tested HfO₂, ZrO₂, a low-k film or any III–V compound but AlN. For metals, ωB97M-V's barriers are 15 kJ/mol (29%) too low on average for eight exchanges on dissolved Al and Ga. Against nine etch rates of metals' oxides they are 44 (54%) too low, and order only 8 of 14 clear pairs rightly. In our own tests, three new searches in place of the one, with an earlier and less thorough way of following them up, moved 102 barriers by 4 kJ/mol (6%) on average, 13 of them by over 10, and by at most 26. Converging and vibrating the structures again in a triple-zeta basis on every atom moved 21 smaller cases' barriers by 1.2 kJ/mol (1.4%) on average, and by at most 4. The forces leave out the grid's response. Adding it, on a finer grid, moved 34 structures' free energies by 0.3 kJ/mol on average (0.4% of a typical barrier), and by at most 3.", "separate_reactants": {"about": "The zero of every level is the cluster alone at 1 mol/L, and the etchant together with its waters at 1 mol/L, each in the continuum. Its metal has taken up no more water there, so the other levels include any that it then binds.", "cluster": {"centre": "Al2", "centre's_charge": 1.45, "centre's_neighbours": [{"atoms": "Al2–N1", "group": "NH₂, which leaves", "length_ang": 1.832, "bond_order": 0.68, "charge": -1.14, "hydrogen_bonds_accepted": 0}, {"atoms": "Al2–O3", "group": "OH", "length_ang": 1.779, "bond_order": 0.58, "charge": -1.02, "hydrogen_bonds_accepted": 0, "angle_from_the_leaving_atom": 110}, {"atoms": "Al2–O4", "group": "OH", "length_ang": 1.782, "bond_order": 0.59, "charge": -1.02, "hydrogen_bonds_accepted": 0, "angle_from_the_leaving_atom": 108}, {"atoms": "Al2–O5", "group": "OH", "length_ang": 1.781, "bond_order": 0.58, "charge": -1.02, "hydrogen_bonds_accepted": 0, "angle_from_the_leaving_atom": 118}], "highest_filled_eV": -8.78, "lowest_empty_eV": 0.698}, "etchant_with_its_waters": {"molecules": "HF + 3 H₂O", "highest_filled_eV": -11.694}}, "mechanism": "binding first: the metal takes a new group, beside its waters or in place of one, and the bond breaks afterwards", "lowest_path_found": [{"point": "the reactants' complex", "molecules": "AlH₈NO₄ + F⁻ + 2 H₂O", "free_energy_at_25_C_kJ_per_mol": {"ωB97M-V": -72.6, "PBE0-D3(BJ)": -71.5, "r²SCAN-D4": -81.3, "LC-ωPBE-D3(BJ)": -74.6, "CCSD(T)": -70.2, "ωB97M-V in C-PCM": -72.1}, "energy_without_thermal_terms_by_ωB97M-V_kJ_per_mol": -148.2, "centre": "Al2", "centre's_charge": 1.47, "centre's_neighbours": [{"atoms": "Al2–N5", "group": "NH₃, which leaves", "length_ang": 2.076, "bond_order": 0.34, "charge": -0.8, "hydrogen_bonds_accepted": 0}, {"atoms": "Al2–O1", "group": "OH", "length_ang": 1.793, "bond_order": 0.56, "charge": -0.95, "hydrogen_bonds_accepted": 1, "angle_from_the_leaving_atom": 92}, {"atoms": "Al2–O3", "group": "OH", "length_ang": 1.783, "bond_order": 0.6, "charge": -1.0, "hydrogen_bonds_accepted": 0, "angle_from_the_leaving_atom": 87}, {"atoms": "Al2–O4", "group": "OH", "length_ang": 1.79, "bond_order": 0.56, "charge": -0.95, "hydrogen_bonds_accepted": 1, "angle_from_the_leaving_atom": 92}, {"atoms": "Al2–O8", "group": "OH₂", "length_ang": 1.993, "bond_order": 0.34, "charge": -0.74, "hydrogen_bonds_accepted": 0, "angle_from_the_leaving_atom": 178}]}, {"point": "saddle 1", "what": "Between the two ends of its descents, Al2–F6 forms.", "unstable_mode_per_cm": "77i", "that_mode_mostly_changes": ["Al2–F6"], "free_energy_at_25_C_kJ_per_mol": {"ωB97M-V": -59.6, "PBE0-D3(BJ)": -58.8, "r²SCAN-D4": -66.9, "LC-ωPBE-D3(BJ)": -60.7, "CCSD(T)": -54.4, "ωB97M-V in C-PCM": -55.8}, "energy_without_thermal_terms_by_ωB97M-V_kJ_per_mol": -124.7, "centre": "Al2", "centre's_charge": 1.47, "centre's_neighbours": [{"atoms": "Al2–N5", "group": "NH₃, which leaves", "length_ang": 1.978, "bond_order": 0.38, "charge": -0.81, "hydrogen_bonds_accepted": 0}, {"atoms": "Al2–O1", "group": "OH", "length_ang": 1.751, "bond_order": 0.64, "charge": -1.01, "hydrogen_bonds_accepted": 0, "angle_from_the_leaving_atom": 98}, {"atoms": "Al2–O3", "group": "OH", "length_ang": 1.751, "bond_order": 0.64, "charge": -1.01, "hydrogen_bonds_accepted": 0, "angle_from_the_leaving_atom": 98}, {"atoms": "Al2–O4", "group": "OH", "length_ang": 1.751, "bond_order": 0.64, "charge": -1.01, "hydrogen_bonds_accepted": 0, "angle_from_the_leaving_atom": 98}, {"atoms": "Al2–F6", "group": "F", "length_ang": 2.871, "bond_order": 0.1, "charge": -0.65, "hydrogen_bonds_accepted": 3, "angle_from_the_leaving_atom": 180}]}, {"point": "intermediate 1", "what": "an intermediate with the bond whole, and a new group other than water on the metal", "molecules": "AlH₆NO₃F⁻ + 3 H₂O", "free_energy_at_25_C_kJ_per_mol": {"ωB97M-V": -106.0, "PBE0-D3(BJ)": -102.9, "r²SCAN-D4": -111.6, "LC-ωPBE-D3(BJ)": -106.7, "CCSD(T)": -104.0, "ωB97M-V in C-PCM": -110.3}, "energy_without_thermal_terms_by_ωB97M-V_kJ_per_mol": -175.1, "centre": "Al2", "centre's_charge": 1.47, "centre's_neighbours": [{"atoms": "Al2–N5", "group": "NH₃, which leaves", "length_ang": 2.081, "bond_order": 0.31, "charge": -0.8, "hydrogen_bonds_accepted": 0}, {"atoms": "Al2–O1", "group": "OH", "length_ang": 1.811, "bond_order": 0.54, "charge": -0.95, "hydrogen_bonds_accepted": 1, "angle_from_the_leaving_atom": 86}, {"atoms": "Al2–O3", "group": "OH", "length_ang": 1.812, "bond_order": 0.54, "charge": -0.94, "hydrogen_bonds_accepted": 1, "angle_from_the_leaving_atom": 86}, {"atoms": "Al2–O4", "group": "OH", "length_ang": 1.809, "bond_order": 0.54, "charge": -0.96, "hydrogen_bonds_accepted": 1, "angle_from_the_leaving_atom": 87}, {"atoms": "Al2–F6", "group": "F", "length_ang": 1.806, "bond_order": 0.46, "charge": -0.71, "hydrogen_bonds_accepted": 0, "angle_from_the_leaving_atom": 179}]}, {"point": "saddle 2", "what": "Between the two ends of its descents, Al2–N5 breaks.", "unstable_mode_per_cm": "123i", "that_mode_mostly_changes": ["Al2–N5"], "free_energy_at_25_C_kJ_per_mol": {"ωB97M-V": -94.5, "PBE0-D3(BJ)": -91.9, "r²SCAN-D4": -98.2, "LC-ωPBE-D3(BJ)": -90.5, "CCSD(T)": -95.6, "ωB97M-V in C-PCM": -102.2}, "energy_without_thermal_terms_by_ωB97M-V_kJ_per_mol": -152.6, "centre": "Al2", "centre's_charge": 1.51, "centre's_neighbours": [{"atoms": "Al2–N5", "group": "NH₃, which leaves", "length_ang": 3.103, "bond_order": 0.09, "charge": -0.85, "hydrogen_bonds_accepted": 0}, {"atoms": "Al2–O1", "group": "OH", "length_ang": 1.772, "bond_order": 0.56, "charge": -0.95, "hydrogen_bonds_accepted": 1, "angle_from_the_leaving_atom": 79}, {"atoms": "Al2–O3", "group": "OH", "length_ang": 1.757, "bond_order": 0.63, "charge": -1.0, "hydrogen_bonds_accepted": 0, "angle_from_the_leaving_atom": 80}, {"atoms": "Al2–O4", "group": "OH", "length_ang": 1.771, "bond_order": 0.56, "charge": -0.96, "hydrogen_bonds_accepted": 1, "angle_from_the_leaving_atom": 72}, {"atoms": "Al2–F6", "group": "F", "length_ang": 1.736, "bond_order": 0.49, "charge": -0.65, "hydrogen_bonds_accepted": 1, "angle_from_the_leaving_atom": 175}]}, {"point": "the products' complex", "molecules": "AlH₃O₃F⁻ + NH₃ + 3 H₂O", "free_energy_at_25_C_kJ_per_mol": {"ωB97M-V": -103.3, "PBE0-D3(BJ)": -105.6, "r²SCAN-D4": -110.3, "LC-ωPBE-D3(BJ)": -100.6, "CCSD(T)": -103.6, "ωB97M-V in C-PCM": -115.0}, "energy_without_thermal_terms_by_ωB97M-V_kJ_per_mol": -168.2, "centre": "Al2", "centre's_charge": 1.56, "centre's_neighbours": [{"atoms": "Al2–N5", "group": "NH₃, which leaves", "length_ang": 4.577, "bond_order": 0, "charge": -0.84, "hydrogen_bonds_accepted": 1}, {"atoms": "Al2–O1", "group": "OH", "length_ang": 1.764, "bond_order": 0.58, "charge": -0.96, "hydrogen_bonds_accepted": 1}, {"atoms": "Al2–O3", "group": "OH", "length_ang": 1.763, "bond_order": 0.58, "charge": -0.96, "hydrogen_bonds_accepted": 1}, {"atoms": "Al2–O4", "group": "OH", "length_ang": 1.762, "bond_order": 0.58, "charge": -0.96, "hydrogen_bonds_accepted": 1}, {"atoms": "Al2–F6", "group": "F", "length_ang": 1.722, "bond_order": 0.54, "charge": -0.67, "hydrogen_bonds_accepted": 0}]}], "barrier": {"at_25_C_kJ_per_mol": {"ωB97M-V": 13.0, "PBE0-D3(BJ)": 12.7, "r²SCAN-D4": 14.4, "LC-ωPBE-D3(BJ)": 16.2, "CCSD(T)": 15.8, "ωB97M-V in C-PCM": 16.3}, "range_over_the_methods_kJ_per_mol": 3.6, "that_range_as_percent_of_ωB97M-V's_barrier": 28, "by_ωB97M-V_it_runs": "from the reactants' complex to saddle 1", "its_parts_by_ωB97M-V_kJ_per_mol": {"energy_in_a_vacuum": -14.9, "the_continuum": 38.3, "zero_point_energy": -5.6, "thermal_enthalpy": 2.3, "minus_T_times_entropy": -7.2}, "the_same_rise_by_the_structures'_B3LYP-D4_kJ_per_mol": 13.7}, "rates": [{"celsius": 25, "barrier_by_ωB97M-V_kJ_per_mol": 13.0, "log10_of_the_rate_per_second_with_1_mol_per_L_of_etchant": {"ωB97M-V": 10.5, "PBE0-D3(BJ)": 10.6, "r²SCAN-D4": 10.3, "LC-ωPBE-D3(BJ)": 9.9, "CCSD(T)": 10.0, "ωB97M-V in C-PCM": 9.9}}, {"celsius": 80, "barrier_by_ωB97M-V_kJ_per_mol": 12.0, "log10_of_the_rate_per_second_with_1_mol_per_L_of_etchant": {"ωB97M-V": 11.1, "PBE0-D3(BJ)": 11.1, "r²SCAN-D4": 10.9, "LC-ωPBE-D3(BJ)": 10.6, "CCSD(T)": 10.7, "ωB97M-V in C-PCM": 10.6}}], "net_reaction": {"about": "That bond's reaction with the neutral reagent, between separate molecules in the continuum with no explicit water, each at 1 mol/L but for water, which is pure. Against eight measured equilibria, ωB97M-V's net reactions are 28 kJ/mol (109%) too favourable for the four in which HF replaces a borate's OH, and 6 (47%) off on average for the rest. Against the NBS tables (Wagman et al., J. Phys. Chem. Ref. Data 11, Suppl. 2, 1982), ωB97M-V in SMD hydrates a lone HF 14 kJ/mol (43%) too weakly, and a water 4 kJ/mol (16%) too strongly, which by itself makes the side with HF too high.", "smiles": "F + [NH2][Al-]([OH])([OH])[OH] >> N + [OH][Al-]([OH])([OH])[F]", "free_energy_at_25_C_kJ_per_mol": {"ωB97M-V": -139.9, "PBE0-D3(BJ)": -138.0, "r²SCAN-D4": -143.6, "LC-ωPBE-D3(BJ)": -140.1, "CCSD(T)": -140.2, "ωB97M-V in C-PCM": -143.7}, "energy_without_thermal_terms_by_ωB97M-V_kJ_per_mol": -142.2}, "starts_in_the_search": 10057, "series": ["[M(OH)₃–NH₂]⁻, in which what changes is the element M", "[Al(OH)₃–NH₂]⁻ with each etchant"], "structures_ang": {"the separate cluster": ["N -0.769 0.861 0.921", "Al 0.223 -0.254 -0.141", "O -0.283 -1.943 0.098", "O 0.084 0.302 -1.828", "O 1.969 -0.392 0.179", "H -0.775 1.870 0.774", "H -0.891 0.688 1.918", "H -1.234 -2.110 0.071", "H -0.803 0.553 -2.120", "H 2.479 0.426 0.128"], "the reactants' complex": ["O 0.299 1.079 1.163", "Al 0.820 0.389 -0.407", "O 2.559 0.236 -0.767", "O -0.419 -0.187 -1.564", "N 0.896 2.265 -1.293", "F -1.223 -2.496 1.372", "O -2.514 -1.789 -0.838", "O 0.799 -1.435 0.395", "O -1.544 -0.218 2.716", "H 0.193 2.038 1.212", "H 2.977 -0.608 -0.556", "H -0.736 0.450 -2.217", "H 1.191 2.211 -2.273", "H 0.003 2.767 -1.288", "H -1.790 -1.193 -1.156", "H -2.142 -2.126 0.014", "H -1.508 -1.107 2.288", "H -0.047 -1.868 0.793", "H 1.501 -1.586 1.047", "H -0.888 0.301 2.186", "H 1.573 2.877 -0.828"], "saddle 1": ["O -0.289 -0.469 1.929", "Al 0.845 -0.692 0.615", "O 0.435 -1.841 -0.642", "O 1.899 0.643 0.199", "N 2.171 -1.800 1.579", "F -1.079 0.913 -0.787", "O -1.469 -0.847 -2.619", "O -2.711 0.980 1.196", "O 0.574 2.834 -1.207", "H -1.121 0.014 1.778", "H -0.202 -1.597 -1.336", "H 1.544 1.411 -0.284", "H 2.562 -1.319 2.396", "H 1.770 -2.678 1.924", "H 2.968 -2.058 0.987", "H -1.396 -0.120 -1.937", "H -2.345 -1.236 -2.482", "H -2.709 1.876 1.562", "H -2.126 1.027 0.387", "H -0.125 2.127 -1.109", "H 0.804 2.833 -2.148"], "intermediate 1": ["O 1.512 0.061 1.873", "Al 0.908 -0.458 0.247", "O -0.070 -1.975 0.083", "O 0.976 0.703 -1.138", "N -0.878 0.471 0.774", "F 2.459 -1.275 -0.190", "O -1.281 0.539 -2.664", "O -2.225 -1.844 -1.464", "O 1.321 2.702 2.298", "H 2.425 -0.214 2.033", "H 0.463 -2.740 -0.171", "H 1.756 0.572 -1.694", "H -1.585 0.402 0.039", "H -1.289 0.062 1.617", "H -0.750 1.467 0.969", "H -1.695 -0.271 -2.293", "H -0.442 0.629 -2.142", "H -2.986 -1.731 -0.876", "H -1.432 -1.923 -0.854", "H 1.409 1.721 2.133", "H 1.406 3.103 1.421"], "saddle 2": ["O -0.546 -1.445 -0.414", "Al -1.014 -0.183 0.739", "O -1.796 -0.768 2.199", "O 0.202 1.085 0.965", "N 1.417 -1.434 2.208", "F -2.288 0.636 -0.109", "O -1.674 2.642 -1.905", "O 0.672 -0.578 -2.652", "O 1.022 1.949 -1.491", "H 0.002 -2.162 -0.066", "H -1.217 -1.155 2.868", "H 0.947 0.708 1.460", "H 1.046 -2.383 2.299", "H 1.706 -1.151 3.148", "H 2.275 -1.517 1.657", "H -0.700 2.512 -1.850", "H -2.012 1.961 -1.289", "H 0.192 -0.925 -1.848", "H 0.008 -0.571 -3.358", "H 0.786 1.674 -0.567", "H 0.974 1.104 -1.993"], "the products' complex": ["O 1.221 -1.504 0.088", "Al 0.609 -1.308 -1.555", "O 0.642 0.346 -2.164", "O -1.097 -1.750 -1.571", "N 0.860 1.789 1.806", "F 1.530 -2.317 -2.604", "O -0.655 2.111 -0.496", "O -2.414 0.028 0.093", "O -0.662 -1.100 2.045", "H 2.126 -1.225 0.279", "H 1.495 0.705 -2.445", "H -1.328 -2.643 -1.283", "H 1.853 1.635 1.613", "H 0.491 0.911 2.182", "H 0.060 -1.271 1.391", "H 0.811 2.484 2.553", "H -0.096 2.063 0.333", "H -1.880 0.839 -0.088", "H -2.028 -0.635 -0.532", "H -0.176 1.528 -1.137", "H -1.360 -0.686 1.492"]}, "run_times": ["search by a learned potential (OrbMol-v2) plus a model of solvation, 5 runs (11 to 21 atoms): 125 to 1,394 s each on 16 vCPUs (AMD EPYC).", "convergence of saddles, with the descents to their ends, by B3LYP-D4 in C-PCM water, in PySCF, 2 runs (21 atoms): 429 to 431 s each on 8 vCPUs (Intel Xeon).", "relaxation of the lowest candidates by B3LYP-D4 in C-PCM water, in PySCF, 4 runs (21 atoms): 78 to 226 s each on 8 vCPUs (AMD EPYC, Intel Xeon).", "vibrations by B3LYP-D4 in C-PCM water, in PySCF, 6 runs (21 atoms): 270 to 448 s each on 16 vCPUs (AMD EPYC, Intel Xeon).", "def2-TZVPD single points in PySCF, in four functionals in SMD water, and in ωB97M-V also in C-PCM and a vacuum, 12 runs (2 to 21 atoms): 11 to 511 s each on 4 vCPUs (AMD EPYC, Intel Xeon).", "search by a learned potential (OrbMol-v2) plus a model of solvation, 4 runs (2 to 10 atoms): 11 to 145 s each on 4 vCPUs (AMD EPYC, Intel Xeon).", "relaxation of the lowest candidates by B3LYP-D4 in C-PCM water, in PySCF, 9 runs (2 to 11 atoms): 12 to 140 s each on 4 vCPUs (AMD EPYC, Intel Xeon).", "vibrations by B3LYP-D4 in C-PCM water, in PySCF, 6 runs (2 to 11 atoms): 7 to 147 s each on 4 vCPUs (AMD EPYC, Intel Xeon)."]}